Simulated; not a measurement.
{"formula": "BaMg3(CO3)4", "space_group": "R32", "property": "point defect", "of": {"defect": "Mg vacancy"}, "method": {"name": "r²SCAN supercell at one k-point, searched from several starting structures in PBEsol, corrected for its size, and set against HSE06's band edges", "program": "VASP 6.6.1, with our DFT code for the band edges and the permittivity, and pydefect 0.10.1 for the correction", "known_error": "This sort of defect wasn't checked systematically, but donors' levels deeper than 0.1 eV were 0.4 eV from measured ones on average, and anion vacancies' 0.6 eV, and localised holes were up to 0.8 eV too deep; formation energies were 0.5 eV off for Schottky and Frenkel pairs, nearly all in halides, and a like calculation of neutral oxygen vacancies was 0.8 eV off."}, "notes": ["Charges from +2 to −2 were calculated, in a supercell of 80 atoms whose images lie 9.6 Å apart. There, at one mean-value k-point, away from Γ, VASP relaxed 34 defect structures with PBEsol, and then, with r²SCAN, the best at each charge that the defect held. A relaxation stops, often at its first step in the second functional, once it is predicted to gain under 4 meV more in the first or 8 meV in the second, and that gain is counted. One that runs out of steps may have up to 50 meV left. The size correction (after Kumagai and Oba) uses a static permittivity of 8 to 20 by axis.", "Each charge's spin was chosen at a k-point that splits degenerate levels, and in PBEsol unless another came close there, so a higher one may be the true one. Only the nearest neighbours are listed, so longer bonds may be left out. HSE06 often makes so wide a gap too narrow, by a few tenths of an eV or, in the widest, by over 2 eV, so levels may lie further from one edge or both than is given, and one just inside the true gap may be missed. The edges' error also passes into the formation energies of charged states, and of those with a shallow or localised carrier.", "The remaining notes are on the crystal's structure and ground state.", "The gap in r²SCAN is typically 20 to 30% too narrow, by our tests."], "caution": "Some of these results are doubtful; see the notes after them.", "structure": {"cell": {"a": 9.638, "c": 8.128}, "sites": [["Ba", "3a", 0, 0, 0], ["Mg", "9d", 0.5488, 0, 0], ["C", "3b", 0, 0, 0.5], ["C", "9e", 0.4496, 0, 0.5], ["O", "9e", 0.5854, 0, 0.5], ["O", "9e", 0.8659, 0, 0.5], ["O", "18f", 0.0121, 0.2164, 0.2007]], "relaxed_in": "r²SCAN", "starting_structure": "a calculated one from the Alexandria database"}, "values": {"host_band_gap_eV": 6.81, "stable_charges": [0, -1, -2], "further_charges_may_be_stable": true, "transition_levels": [{"charges": "0/-1", "above_valence_band_eV": null, "below_conduction_band_eV": null}, {"charges": "-1/-2", "above_valence_band_eV": 2.51, "below_conduction_band_eV": 4.3, "kind": "hole localised at the defect"}], "formation_energy_with_fermi_level_at_valence_band_top_eV": {"+2": 3.86, "+1": 4.28, "0": null, "-1": 3.94, "-2": 6.45}, "formation_energy_with_fermi_level_in_mid_gap_eV": -0.36, "growth_for_these_energies": {"favours_the_defect": "most", "chemical_potentials_from_elements_at_0_K_eV": {"Mg": -5.86}, "in_equilibrium_with": ["the phases into which the crystal would decompose, in its place", "O₂ gas at 1000 K and 1 bar", "solid MgCO₃ from the Materials Project", "solid CO₂ from the Materials Project"]}, "opposite_growth": {"chemical_potentials_from_elements_at_0_K_eV": {"Mg": -3.39}, "in_equilibrium_with": ["the phases into which the crystal would decompose, in its place", "elemental C", "solid MgCO₃ from the Materials Project", "solid MgO from the Materials Project"], "adds_to_formation_energy_eV": 2.47}, "unpaired_electrons": {"0": 2, "-1": 1, "-2": 0}, "capture_of_a_carrier": {"charge_before": -1, "captures": "electron", "zero_phonon_line_eV": 4.3, "relaxation_energy_eV": 1.55, "mean_phonon_energy_meV": 97, "huang_rhys_factor": null, "classical_barrier_to_nonradiative_capture_eV": 1.22, "emission_peak_if_radiative_eV": 2.75, "emission_width_at_300_K_eV": 0.94}}, "ground_state": {"method": "r²SCAN", "program": "our DFT code", "energy_above_hull_meV_per_atom": 36, "magnetic_order": "none"}, "notes_on_the_results": {"notes": ["Aligned by the mean electrostatic potential, HSE06's valence-band top lies 0.93 eV below r²SCAN's, and its conduction-band bottom 0.43 eV above r²SCAN's, whose gap is 5.46 eV with the supercell's settings. Unless it is said below, a deep level stays put while those edges move, so its depth changes by that edge's shift.", "At the level (−1/−2) the hole is localised on a pair of O that were 2.24 Å apart. Its energy is taken from the orbital that it empties, in the distorted cell with that orbital filled, since r²SCAN would spread it out, and moves with the valence-band top from r²SCAN to HSE06. It isn't known whether the defect can turn positive.", "At a charge of −2, its 6 nearest O (at first 2.02 to 2.15 Å away) move by 0.1 to 0.4 Å outwards. At a charge of 0, with two unpaired electrons and 59% of the atoms' spin on six O, its 6 nearest O (at first 2.02 to 2.15 Å away) move by up to 0.3 Å outwards. At a charge of −1 the defect has the localised hole. It is shared by two O, which close from 2.24 to 2.10 Å and hold 59% and 31% of its orbital.", "At a charge of +2 it or the atoms near it can rearrange, but the best such structure that was found misses being stable by 0.48 eV where it comes nearest: one O atom nearby moves 2.6 Å, into the empty site, and then has 2 O at 1.40 to 1.52 Å.", "These energies put the crystal 36 meV per atom above its competing phases of other formulas, so it is taken as level with them, which narrows the chemical potentials' range or fixes them.", "At a charge of −1 the defect can capture an electron from the conduction-band bottom, which frees 4.30 eV. The atoms then move, by 4.4 amu^½ Å in mass-weighted distance, and give 1.55 eV to phonons, so the emission peaks at 2.75 eV. Of that relaxation, 0.50 eV is the correction for the cell's size, mostly for the ions' polarisation beyond it. The motion and its forces are only those within the cell. By the forces that set off that motion, the phonons' mean energy is 97 meV, and so the Huang–Rhys factor is 16. That makes the band 0.92 eV wide at half its height in the cold, and 0.94 eV at 300 K. The two states' parabolas cross 1.2 eV up, which is the classical barrier to capture without light. Any error in HSE06's gap passes into these energies. Stiff modes rule the phonons' mean energy, and far softer ones the atoms' motion, so that Huang–Rhys factor can't be trusted. The electron is taken from its band's edge, though by this method it first traps itself in this crystal, by 1.82 eV, which would lower the zero-phonon line by as much. In our tests in GaN, this method's emission peaks were 0.15 to 0.9 eV too low.", "At a charge of +2 at least one starting structure didn't settle, or rearranged the whole cell, and is left out. At a charge of 0 or above, the vacancy's holes can bond the anions around it in many ways. So further starting structures brought those anions together, or moved one towards the empty site. The most promising new structures, if any, were also relaxed in r²SCAN, and count where it finds them clearly lower. A still lower one isn't ruled out.", "At a charge of 0 the second hole comes out 1.96 eV less deep than the first, but from plain r²SCAN, which tends to spread such carriers. So that charge may well lie lower, and its energy and levels aren't settled. With the Fermi level at the conduction-band bottom, Ba on Mg's site and a distant vacancy of Ba together cost 1.1 eV less, so there this vacancy may turn into such a pair. By this method a hole also traps itself in the perfect crystal, by 1.21 eV, so no more than the rest of its depth binds it to the defect.", "These numbers aren't settled, and are only for information. With the Fermi level at the valence-band top, the formation energy came out at 3.39 eV at a charge of 0. Counted from the valence-band top, the runs put the level (0/−1) at 0.56 eV.", "O₂ is taken as no richer than at 1000 K and 1 bar, and all else is at 0 K. With the Fermi level less than 3.59 eV below the conduction-band bottom its energy is below zero, so it would form until it had pushed the Fermi level back."]}, "run_times": {"this_property": ["Our DFT code, r²SCAN single point (20 atoms, 54 k-points): 11 s on 4 vCPUs (AMD EPYC).", "Our DFT code, HSE06 single point with band energies (20 atoms, 3×3×3 k-mesh, bands at 4 k-points): 45 s on 16 vCPUs (AMD EPYC).", "Our DFT code, r²SCAN single point with band energies (20 atoms, 100 k-points, bands at 4 k-points): 13 s on 4 vCPUs (AMD EPYC).", "Our DFT code, r²SCAN DFPT Γ-point phonons, permittivity and Born charges with their ground state (20 atoms, 54 k-points, further k-points of its own for the field's response): 33 s on 16 vCPUs (AMD EPYC).", "pydefect, finite-size charge corrections, 31 runs: 2 to 5 s each on 4 vCPUs, summing to 86 s.", "Its runs, timed or not, include those on the perfect crystal, and any on an element, but not those behind its hull of competing phases."]}}